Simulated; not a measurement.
{"formula": "KH3Se2O8", "space_group": "P2_1/c", "property": "band gap", "method": {"name": "HSE06, without phonons or spin–orbit coupling, but for the values that name the coupling", "program": "dft", "known_error": "In our tests on crystals other than halides to which it gave 4 to 6 eV, HSE06 missed 14 measured band gaps by 0.4 eV on average, nearly always too narrow, and 28 edges of absorption by as much, either way."}, "notes": ["Coordinates of k are in the reciprocal axes of the conventional cell."], "values": {"band_gap_eV": 5.83, "gap_type": "indirect, but nearly direct", "valence_top_at": "zone-boundary point k = (0.5, 0, 0)", "conduction_bottom_at": "Γ", "least_direct_gap_eV": 5.84, "least_direct_gap_at": "Γ", "band_gap_with_spin_orbit_eV": 5.83}, "structure": {"cell": {"a": 7.87, "b": 11.998, "c": 8.688, "beta": 111.07}, "sites": [["K", "4e", 0.1343, 0.2473, 0.0471], ["H", "4e", 0.2288, 0.5744, 0.4996], ["H", "4e", 0.2602, 0.6254, 0.8465], ["H", "4e", 0.3504, 0.571, 0.2029], ["Se", "4e", 0.0564, 0.4996, 0.2549], ["Se", "4e", 0.4315, 0.7163, 0.0763], ["O", "4e", 0.0485, 0.62, 0.7645], ["O", "4e", 0.0697, 0.1095, 0.278], ["O", "4e", 0.192, 0.0041, 0.649], ["O", "4e", 0.1933, 0.4964, 0.4625], ["O", "4e", 0.2497, 0.7098, 0.5442], ["O", "4e", 0.3782, 0.2206, 0.8802], ["O", "4e", 0.3975, 0.6345, 0.9066], ["O", "4e", 0.46, 0.626, 0.2347]], "relaxed_in": "r²SCAN", "starting_structure": "a measured one from the Crystallography Open Database"}, "ground_state": {"method": "r²SCAN", "program": "dft", "energy_above_hull_meV_per_atom": 2, "band_gap_eV": 4.5, "magnetic_order": "none"}, "notes_on_the_results": {"notes": ["Spin–orbit coupling doesn't change the gap in r²SCAN on this structure, and so is taken not to change HSE06's."]}, "run_times": {"this_property": ["HSE06 single point with band energies (56 atoms, 8 k-points, bands at 5 k-points): 35 s on 32 vCPUs (AMD EPYC).", "r²SCAN+SOC single point with band energies (56 atoms, 12 k-points, with a search for the band edges over many further k-points): 40 s on 16 vCPUs (AMD EPYC).", "Together these used 29 vCPU-minutes.", "Of these, the runs added for a study of the band edges with spin–orbit coupling (methods run: r²SCAN+SOC) used 11 vCPU-minutes.", "A calculation may also rest on runs that weren't added for it."]}}